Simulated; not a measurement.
{"material": "amorphous Si₉₄Al₆ oxynitride with 85% N", "family": "silicate glasses and oxynitrides", "design": {"base": "Si", "second": "Al", "second_percent": 6, "third": null, "third_percent": 0, "fourth": null, "fourth_percent": 0, "nitrogen": 85}, "nominal_atomic_percent": {"Al": 2.52, "N": 49.32, "O": 8.7, "Si": 39.46}, "method": "One cell of this glass, which learned potentials quenched from the melt and DFT then relaxed. One cell's values scatter about the glass's. Springs kept the hot anions from pairing. So fast a quench leaves more disorder than a real glass has, and the composition may really crystallise or unmix. VASP then calculated the cells in r²SCAN+rVV10 at one k-point, without spin. A cell counts as relaxed if no force is over 0.15 eV/Å. A learned potential proposes how the ions follow a strain or a field, and directions in which it slides are pinned. That can leave one cell's modulus a fifth too high. The moduli are Voigt's averages, an upper bound. Neighbours are counted within 1.32 times the cation's usual distance to its three nearest anions, and their means are over the cations. The mean bond length averages each kind of bond's median. The formation energy is from the elements' crystals and molecules, whose runs had their own cutoff and k-meshes, with no correction. The electrons' responses are plain r²SCAN's. The spectrum is of independent electrons on a finer mesh, with the empty bands raised by HSE06's shift. Tauc's line is fitted where α is 30,000 to 200,000 per cm, and no gap is given where it ends well below the cells' lowest transitions. The index is at 633 nm, from ε∞ in a finite field, with that spectrum's dispersion.", "check_against_measurements": {"summary": "Against measurements on dense films and bulk glasses of oxides and oxynitrides, this method's mean error, and its root-mean-square error in a change, were: density 1% low and 5% (45 cases); Young's modulus 18% low and 21% (29 cases); index 1% high and 3% (34 cases); dielectric constant κ 3% low and 37% (76 cases); Tauc gap 13% low and 23% (31 cases, and 1 with no value). Over amorphous materials of all sorts, they were 1% high and 2% for 50 bond lengths, and 1% high and 13% for 53 coordination numbers. No formation energy or thermal conductivity was compared.", "properties": {"density": {"bar": "met", "least_change_taken_as_resolved": "12%"}, "Young's modulus": {"bar": "missed, with an error in a change of 21% (23% among films), against a bar of 11% and 64% for predicting no change", "least_change_taken_as_resolved": "26%"}, "refractive index": {"bar": "missed, with an error in a change of 4.1% among films, against a bar of 3.5% and 19% for predicting no change", "least_change_taken_as_resolved": "7%"}, "dielectric constant κ": {"bar": "missed, with an error in a change of 37% (45% among films), against a bar of 15% and 90% for predicting no change", "least_change_taken_as_resolved": "57%"}, "Tauc gap": {"bar": "missed, with an error in a change of 23%, against a bar of 9% and 39% for predicting no change", "least_change_taken_as_resolved": "26%"}, "mean bond length": {"bar": "missed, with an error in a change of 2.7% among films, against a bar of 2% and 22% for predicting no change", "least_change_taken_as_resolved": "4%"}, "mean coordination number": {"bar": "missed, with an error in a change of 13% (15% among films), against a bar of 10% and 69% for predicting no change", "least_change_taken_as_resolved": "17%"}}}, "atoms_in_the_cell": {"Al": 2, "N": 50, "O": 8, "Si": 40}, "density_g_per_cm3": 2.852, "youngs_modulus_gpa": 212.395, "mean_coordination": 3.952, "mean_bond_length_angstrom": 1.736, "formation_energy_ev_per_atom": -1.284, "static_dielectric_constant": 7.222, "refractive_index": 1.942, "tauc_gap_ev": 4.003, "bulk_modulus_gpa": 140.34, "shear_modulus_gpa": 85.11, "electronic_dielectric_constant": 3.67, "hse06_gap_between_levels_at_gamma_ev": 3.884, "failures": [], "structure_from_the_learned_potential": {"cubic_cell_side_angstrom": 10.544, "positions_angstrom": {"Al": [[3.8, 4.676, 8.806], [5.181, 8.773, 9.525]], "N": [[0.108, 6.036, 6.934], [3.241, 9.63, 1.946], [4.688, 5.809, 3.885], [8.531, 8.204, 0.364], [7.181, 6.864, 2.927], [9.546, 7.339, 2.704], [4.443, 5.045, 0.087], [6.875, 1.586, 4.402], [6.151, 4.076, 2.174], [5.461, 4.656, 8.002], [10.516, 9.294, 6.175], [2.539, 0.491, 10.145], [4.579, 0.584, 5.673], [8.733, 2.969, 5.898], [2.041, 5.142, 8.137], [2.412, 9.706, 4.705], [10.283, 9.638, 9.02], [8.058, 10.117, 2.256], [3.368, 8.736, 9.767], [5.835, 7.504, 8.241], [4.829, 8.508, 3.451], [8.842, 4.499, 3.254], [3.853, 2.626, 1.087], [0.183, 9.436, 3.349], [8.086, 5.659, 8.188], [6.327, 2.084, 7.167], [8.27, 5.379, 0.687], [2.31, 10.31, 7.4], [7.98, 2.228, 1.644], [8.868, 0.466, 7.196], [3.936, 2.784, 8.879], [9.244, 1.83, 9.607], [2.773, 4.683, 2.568], [1.783, 2.099, 3.037], [0.894, 8.634, 0.836], [1.491, 2.931, 10.026], [5.885, 9.017, 0.731], [6.778, 9.677, 6.639], [0.21, 1.17, 5.127], [1.758, 5.832, 0.226], [2.158, 7.331, 3.193], [5.53, 0.565, 2.648], [10.2, 6.858, 9.458], [8.758, 5.792, 5.32], [7.653, 0.132, 9.996], [4.935, 10.409, 8.436], [6.419, 2.879, 10.065], [0.538, 3.932, 5.144], [10.165, 4.331, 9.395], [4.354, 2.853, 3.874]], "O": [[2.486, 5.608, 5.361], [8.561, 7.955, 7.057], [1.586, 7.966, 8.005], [6.28, 7.257, 5.477], [0.294, 2.319, 7.584], [6.424, 4.077, 5.058], [4.21, 8.566, 6.346], [8.371, 9.237, 4.699]], "Si": [[3.139, 2.943, 2.63], [7.498, 9.536, 0.687], [7.221, 1.044, 2.779], [8.576, 6.19, 3.714], [0.845, 9.369, 7.612], [0.015, 2.706, 9.147], [4.977, 9.595, 2.054], [5.406, 4.22, 3.767], [9.055, 9.164, 3.263], [9.786, 1.703, 6.481], [5.739, 7.16, 3.92], [0.992, 2.443, 4.373], [0.706, 8.025, 2.459], [9.352, 4.201, 4.917], [5.272, 3.608, 0.715], [7.863, 3.983, 1.927], [2.453, 9.486, 0.451], [7.065, 2.691, 5.703], [0.935, 6.57, 8.327], [9.06, 5.547, 9.636], [5.602, 2.964, 8.475], [5.744, 0.433, 7.037], [0.725, 10.031, 4.853], [3.289, 10.212, 8.825], [9.008, 6.433, 6.875], [8.56, 9.454, 6.341], [2.996, 2.119, 10.181], [5.135, 1.306, 4.199], [10.17, 8.383, 10.214], [8.19, 6.93, 1.457], [3.073, 5.299, 1.015], [9.021, 0.275, 8.906], [1.309, 5.018, 6.314], [1.244, 4.593, 9.829], [6.425, 5.96, 8.177], [3.38, 9.96, 6.069], [7.763, 1.834, 10.492], [5.794, 8.283, 6.673], [3.114, 8.788, 3.431], [2.955, 5.872, 3.804]]}}, "structure_relaxed_by_dft": {"cubic_cell_side_angstrom": 10.53, "positions_angstrom": {"Al": [[3.79, 4.674, 8.799], [5.162, 8.745, 9.51]], "N": [[0.108, 6.032, 6.913], [3.236, 9.603, 1.944], [4.688, 5.795, 3.886], [8.514, 8.196, 0.349], [7.17, 6.864, 2.926], [9.533, 7.328, 2.681], [4.428, 5.06, 0.086], [6.874, 1.578, 4.403], [6.146, 4.075, 2.171], [5.444, 4.649, 7.983], [10.497, 9.292, 6.167], [2.524, 0.496, 10.136], [4.575, 0.579, 5.673], [8.73, 2.977, 5.899], [2.043, 5.145, 8.142], [2.405, 9.691, 4.698], [10.264, 9.637, 9.004], [8.042, 10.097, 2.245], [3.357, 8.729, 9.759], [5.825, 7.497, 8.237], [4.825, 8.489, 3.449], [8.845, 4.494, 3.238], [3.848, 2.631, 1.087], [0.181, 9.414, 3.339], [8.069, 5.652, 8.163], [6.319, 2.083, 7.156], [8.239, 5.376, 0.67], [2.313, 10.306, 7.393], [7.974, 2.221, 1.645], [8.849, 0.472, 7.177], [3.935, 2.78, 8.88], [9.22, 1.842, 9.576], [2.775, 4.662, 2.584], [1.788, 2.065, 3.019], [0.887, 8.627, 0.83], [1.482, 2.932, 10.021], [5.873, 8.984, 0.728], [6.775, 9.662, 6.627], [0.196, 1.172, 5.102], [1.717, 5.807, 0.287], [2.154, 7.31, 3.187], [5.527, 0.55, 2.65], [10.188, 6.848, 9.441], [8.752, 5.795, 5.302], [7.642, 0.14, 9.986], [4.934, 10.387, 8.434], [6.411, 2.883, 10.054], [0.548, 3.925, 5.129], [10.149, 4.33, 9.379], [4.354, 2.839, 3.877]], "O": [[2.501, 5.595, 5.366], [8.559, 7.953, 7.061], [1.578, 7.968, 7.999], [6.28, 7.229, 5.486], [0.309, 2.31, 7.574], [6.429, 4.074, 5.051], [4.204, 8.549, 6.33], [8.363, 9.211, 4.685]], "Si": [[3.141, 2.93, 2.636], [7.48, 9.521, 0.677], [7.212, 1.04, 2.777], [8.571, 6.186, 3.7], [0.844, 9.372, 7.601], [0.016, 2.708, 9.136], [4.969, 9.571, 2.052], [5.403, 4.208, 3.764], [9.041, 9.147, 3.247], [9.778, 1.704, 6.471], [5.735, 7.142, 3.927], [0.978, 2.44, 4.338], [0.705, 8.007, 2.446], [9.345, 4.203, 4.906], [5.263, 3.618, 0.713], [7.858, 3.979, 1.917], [2.439, 9.479, 0.456], [7.067, 2.687, 5.699], [0.928, 6.567, 8.301], [9.041, 5.541, 9.611], [5.595, 2.959, 8.463], [5.742, 0.428, 7.032], [0.72, 10.021, 4.837], [3.287, 10.207, 8.819], [8.995, 6.431, 6.859], [8.555, 9.444, 6.327], [2.984, 2.12, 10.175], [5.131, 1.295, 4.203], [10.156, 8.376, 10.193], [8.163, 6.925, 1.439], [3.059, 5.285, 1.032], [8.999, 0.283, 8.882], [1.31, 5.014, 6.305], [1.23, 4.595, 9.834], [6.409, 5.951, 8.158], [3.372, 9.947, 6.059], [7.756, 1.842, 10.48], [5.789, 8.269, 6.668], [3.11, 8.767, 3.433], [2.959, 5.858, 3.806]]}}, "run_times": ["melt and quench on the learned potential PET-MAD-S 1.6 (with VASP's single points, to correct its pressure), 6 runs (98 to 100 atoms): 5,587 to 10,502 s each on 4 vCPUs (AMD EPYC).", "r²SCAN+rVV10 relaxation in VASP, 6 runs (98 to 100 atoms): 209 to 350 s each on 16 vCPUs (AMD EPYC, Intel Xeon).", "r²SCAN response to a field in VASP, 4 runs (98 to 100 atoms): 645 to 2,766 s each on 16 vCPUs (AMD EPYC).", "r²SCAN+rVV10 force constants in VASP, 4 runs (98 to 100 atoms): 328 to 964 s each on 16 vCPUs (AMD EPYC, Intel Xeon).", "r²SCAN+rVV10 elastic constants in VASP, 6 runs (98 to 100 atoms): 471 to 911 s each on 16 vCPUs (AMD EPYC, Intel Xeon).", "HSE06 levels in VASP, 4 runs (98 to 100 atoms): 92 to 272 s each on 16 vCPUs (AMD EPYC, Intel Xeon).", "r²SCAN optical spectrum in VASP, 4 runs (98 to 100 atoms): 305 to 511 s each on 16 vCPUs (AMD EPYC, Intel Xeon)."]}